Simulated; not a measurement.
{"formula": "Y3Pd2Zn9", "space_group": "Immm", "property": "plasma frequency and Fermi velocity", "method": {"name": "r²SCAN", "program": "The DFT code and BoltzTraP2 26.3.1", "known_error": "In our tests on 28 metals, its plasma frequencies missed the measured ones by 13% in the median and were mostly too high, most of all in the magnets Fe and FeSn, at 1.7 and 2.6 times the measured."}, "notes": ["BoltzTraP2 interpolated the bands from 2493 irreducible k-points. The sums over the Fermi surface are at 300 K, without spin–orbit coupling. The plasma frequency is Drude's, unscreened. All electrons are taken to have one mean free path λ, which isn't calculated. Correlations that make electrons heavier are left out."], "structure": {"cell": {"a": 4.284, "b": 8.79, "c": 12.952}, "sites": [["Y", "2a", 0, 0, 0], ["Y", "4i", 0, 0, 0.3034], ["Pd", "4h", 0, 0.1945, 0.5], ["Zn", "2d", 0.5, 0, 0.5], ["Zn", "8l", 0, 0.2811, 0.1305], ["Zn", "8l", 0, 0.3582, 0.3331]], "relaxed_in": "r²SCAN", "starting_structure": "a calculated one from the Alexandria database"}, "values": {"plasma_frequency_eV": 3.52, "rms_fermi_velocity_1e5_m_per_s": 4.07, "resistivity_times_mean_free_path_1e-16_ohm_m2": 18.1, "lowest_plasma_frequency_eV": 2.69, "highest_plasma_frequency_eV": 4.46, "resistivity_times_mean_free_path_along_best_axis_1e-16_ohm_m2": 12.0, "resistivity_times_mean_free_path_along_worst_axis_1e-16_ohm_m2": 30.3}, "ground_state": {"method": "r²SCAN", "program": "dft", "energy_above_hull_meV_per_atom": 12, "magnetic_order": "none"}, "notes_on_the_results": {"notes": ["The plasma frequency is 4.46 eV along a, 3.18 along b and 2.69 along c, with a root mean square of 3.52. On their own k-mesh, these sums have 0.50 states per eV and atom at the Fermi level.", "The resistivity times λ is 12.0 × 10⁻¹⁶ Ω m² along a, 20.1 along b and 30.3 along c, with a harmonic mean of 18.1."]}, "run_times": {"this_property": ["r²SCAN single point with band energies, 10 runs (14 atoms, 189 k-points): from 10 s (bands at 60 k-points) to 61 s (bands at 1,246 k-points) on 16 vCPUs, summing to 5.8 min.", "BoltzTraP2, band interpolation and Boltzmann transport, 5 runs (14 atoms, 8 bands): from 5 s (60 irreducible k-points) to 51 s (2,493 irreducible k-points) on 4 vCPUs, summing to 76 s.", "Together these used 97 vCPU-minutes."]}}